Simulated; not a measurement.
{"formula": "Sc2HfS5", "space_group": "Cmcm", "property": "refractive index and optical absorption", "method": {"name": "r²SCAN by independent particles, moved to HSE06's gap, without excitons, local fields, phonons or spin–orbit coupling", "program": "dft", "known_error": "In our tests on 54 crystals with direct gaps over 1.2 eV, it missed the refractive index measured below the gap by 3% on average, while Abbe numbers were about a quarter too high, and absorption near the edge was often only half the measured."}, "notes": ["The onsets share the error of HSE06's gap. In our tests on 150 semiconductors to which it gave 1 to 4 eV, HSE06 missed the measured gap by 0.3 eV on average, and was up to about 1 eV too narrow in ionic ones.", "The remaining notes are on the crystal's structure and ground state.", "The gap in r²SCAN is typically 20 to 30% too narrow, by our tests."], "structure": {"cell": {"a": 5.012, "b": 12.272, "c": 12.311}, "sites": [["Sc", "8f", 0, 0.1458, 0.0545], ["Hf", "4c", 0, 0.7997, 0.25], ["S", "4c", 0, 0.2482, 0.25], ["S", "8f", 0, 0.0474, 0.6216], ["S", "8f", 0, 0.3186, 0.5742]], "relaxed_in": "r²SCAN", "starting_structure": "a calculated one from the Alexandria database"}, "values": {"refractive_index_at_long_wavelengths": 2.56, "electronic_permittivity": 6.54, "refractive_index_at_589_nm": 2.8, "refractive_index_at_589_nm_by_polarisation": {"along a": 2.7, "along b": 2.77, "along c": 2.92}, "birefringence_at_long_wavelengths": 0.16, "birefringence_at_589_nm": 0.22, "abbe_number": null, "onset_of_direct_absorption_at_1_per_μm_eV": 2.86, "onset_above_band_gap_eV": 0.49, "onset_of_direct_absorption_at_10_per_μm_eV": 3.02, "direct_absorption_at_589_nm_per_μm": 0, "efficiency_of_an_ideal_solar_cell_0.5_μm_thick_by_direct_absorption_percent": 7.1}, "ground_state": {"method": "r²SCAN", "program": "dft", "energy_above_hull_meV_per_atom": 76, "magnetic_order": "none"}, "notes_on_the_results": {"notes": ["Every transition is moved up by 0.65 eV, which makes the least direct gap 2.54 eV, as in HSE06. The band gap in HSE06 is 2.37 eV, and without phonons nothing is absorbed between the two.", "The transition across r²SCAN's least direct gap, at Γ, is weak: its Kane energy 2|p|²/m is 0.36 eV, as a mean over polarisations (1.1 along a, 0.00 along b and 0.00 along c). The first transition at that point whose mean Kane energy is 1 eV or more lies 0.40 eV higher.", "Direct absorption that is under 1 per μm, but can still matter in a thick piece, begins at the least direct gap of 2.54 eV.", "Some polarisation reaches 1 per μm at 2.58 eV, and at 3.11 eV all of them do, a spread of 0.53 eV. By axis, it is first reached at 2.58 eV along a, 3.11 eV along b and 2.85 eV along c. In between, the strongest absorption falls back to 1.6 per μm, at 2.86 eV.", "Up to 10 eV, the mean ε₂, smoothed by 0.1 eV, has a peak of 10 at 3.9 eV.", "The mean index rises by 0.2581 from 656 to 486 nm, for an Abbe number of 7.0, which doesn't count, since the crystal absorbs at or near those wavelengths.", "Sunlight (AM1.5G) offers 8.0 mA/cm² above the band gap of 2.37 eV, of which a film 500 nm thick on a mirror, with no reflection at its front, absorbs 3.8 by direct transitions. With only the radiative loss of a perfect absorber with that gap, a film's efficiency would be 7.1%."]}, "run_times": {"this_property": ["HSE06 single point with band energies (16 atoms, 24 k-points, bands at 6 k-points): 31 s on 16 vCPUs (AMD EPYC).", "r²SCAN single point with independent-particle optics, 2 runs (16 atoms, 48 k-points): 21 s (1 k-point for the optics, 58 empty bands) and 11 min (100 empty bands, k·p interpolation between the k-points) on 4 vCPUs (AMD EPYC).", "Together these used 55 vCPU-minutes."]}}